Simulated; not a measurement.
{"formula": "Ag2HgMnCl6", "space_group": "R3", "property": "one free layer's structure and bands, and the energy to peel it off the crystal", "method": {"name": "r²SCAN+U+rVV10 (U = 1.7 eV on Mn), with HSE06 for the gap that is marked so", "program": "dft", "known_error": "Layers with moments or a Hubbard U are all but untested against measurement, and in our tests of r²SCAN+rVV10 on others its exfoliation energies lay within the wide scatter of measurements for three crystals and 35% under the one measurement for a fourth, the gaps of 11 monolayers were on average a fifth narrower than tunnelling spectra give on a substrate (which itself narrows them), and the ionisation energies of three dichalcogenides were within 0.15 eV of the usual values on a substrate, so that with the narrow gaps their affinities came out 0.4 to 0.6 eV too large, while wide-gap BN's ionisation energy was 1.5 eV too small. Those tests were all without HSE06."}, "notes": ["The gap is called direct or indirect in the zone of the layer's magnetic cell.", "The layer is polar, so its ionisation energies and affinities are for its lower face and then its upper one, by the heights in its structure.", "The layer's gap and levels depend on the Hubbard U, and on the program: in our tests on three such layers, two programs' gaps differed by 0.03 to 0.5 eV.", "The layer's other figures leave out spin–orbit coupling.", "The free layer keeps the order of spins that it has within the crystal, and no other was tried.", "The layer was relaxed with about 14 Å of vacuum between its images, keeping its symmetry, and wasn't tested for distortions or unstable vibrations. Its cell is converged to about 0.3% by its stress, with any steps made between relaxations in fixed cells.", "The space group and the ground state are the bulk crystal's, as are the sizes of the errors in the later notes, though their warnings about the method hold for the layer too.", "The remaining notes are on the crystal's structure and ground state.", "In our tests on five chlorides and bromides, the gap in r²SCAN with a U was up to 1.5 eV too narrow.", "r²SCAN+U+rVV10 can choose the wrong magnetic order, or give one to a crystal that really has none."], "caution": "Some of these results are doubtful; see the notes after them.", "values": {"exfoliation_energy_meV_per_Å2": 21.7, "exfoliation_energy_meV_per_atom": 88, "layer_band_gap_eV": 1.68, "layer_gap_is_direct": true, "layer_valence_top_at": "Γ", "layer_conduction_bottom_at": "Γ", "layer_band_gap_hse06_eV": 2.7, "layer_band_gap_with_spin_orbit_eV": 1.65, "layer_ionisation_energy_eV": [6.45, 6.25], "layer_electron_affinity_eV": [4.77, 4.58], "layer_step_in_vacuum_level_eV": 0.19, "layer_magnetic_order": "antiferromagnetic", "layer_thickness_between_outermost_nuclei_Å": 3.22, "layer_strain_when_freed_percent": {"least": -1.7, "greatest": 0.1}, "layer_spacing_in_the_crystal_Å": 5.67, "shortest_contact_between_layers_Å": 3.2}, "structure": {"free_layer": {"layer_group_in_its_standard_setting": "p1", "cell": {"a": 6.821, "b": 11.714, "gamma": 90.86}, "columns": ["element", "x", "y", "height_Å", "moment_within_its_sphere_μB"], "atoms": [["Ag", 0.0126, 0.0087, -1.608, 0.0], ["Ag", 0.5126, 0.5087, -1.608, 0.0], ["Ag", 0.4989, 0.1655, -0.008, 0.0], ["Ag", 0.9989, 0.6655, -0.008, 0.0], ["Hg", 0.4904, 0.4921, 1.23, 0.0], ["Hg", 0.9904, 0.9921, 1.23, 0.0], ["Mn", 0.499, 0.8325, -0.085, -4.45], ["Mn", 0.999, 0.3325, -0.085, 4.45], ["Cl", 0.3293, 0.6878, -1.476, -0.02], ["Cl", 0.3707, 0.9902, -1.476, -0.03], ["Cl", 0.8294, 0.1878, -1.476, 0.02], ["Cl", 0.8707, 0.4902, -1.476, 0.03], ["Cl", 0.3119, 0.3292, -1.351, 0.02], ["Cl", 0.8119, 0.8292, -1.351, -0.02], ["Cl", 0.1535, 0.1815, 1.533, 0.01], ["Cl", 0.6535, 0.6815, 1.533, -0.01], ["Cl", 0.1986, 0.8254, 1.576, -0.02], ["Cl", 0.6986, 0.3254, 1.576, 0.02], ["Cl", 0.1351, 0.487, 1.608, 0.02], ["Cl", 0.6351, 0.987, 1.608, -0.02]], "relaxed_in": "r²SCAN+U+rVV10 (U = 1.7 eV on Mn)"}, "bulk_crystal": {"cell": {"a": 6.847, "c": 17.02}, "sites": [["Ag", "3a", 0, 0, 0], ["Ag", "3a", 0, 0, 0.443], ["Hg", "3a", 0, 0, 0.1859], ["Mn", "3a", 0, 0, 0.7516], ["Cl", "9b", 0.0348, 0.6975, 0.3493], ["Cl", "9b", 0.043, 0.3707, 0.52]], "relaxed_in": "r²SCAN+U+rVV10 (U = 1.7 eV on Mn)", "starting_structure": "a calculated one from the Alexandria database"}}, "ground_state": {"method": "r²SCAN+U+rVV10", "program": "dft", "energy_above_hull_meV_per_atom": 43, "magnetic_order": "antiferromagnetic"}, "notes_on_the_results": {"notes": ["Where the edges lie is less sure than the gap, since other valleys may come close.", "In HSE06, by the DFT code, at the same positions and without spin–orbit coupling or a dipole correction, the layer's gap is 2.70 eV. The crystal's gap in HSE06 is 2.51 eV.", "In the DFT code's r²SCAN+U+rVV10, with no dipole correction, the layer's gap is 1.65 eV with spin–orbit coupling and 1.68 eV without. The run with the coupling was started with the spins along the layer's normal.", "The cell given is the layer's magnetic one, with 2 times the area of its chemical cell.", "The shortest contact between the crystal's layers is Ag–Cl, which may be partly a chemical bond, unlike those in the van der Waals crystals of our tests."]}, "run_times": {"this_property": ["r²SCAN+U+rVV10 single point, 8 runs (20 atoms, spin-polarised): from 10 s to 57 s (both of those: 40 k-points) on 16 vCPUs, summing to 4.1 min.", "r²SCAN+U+rVV10 relaxation in a fixed cell, 8 runs (20 atoms, 8 k-points, spin-polarised, cell with vacuum): from 34 s (5 steps) to 82 s (8 steps) on 16 vCPUs (Intel Xeon), summing to 6.5 min.", "r²SCAN+U+rVV10 single point with band energies, 5 runs (20 atoms, spin-polarised, cell with vacuum): from 19 s (8 k-points, bands at 8 k-points) to 3.1 min (8 k-points, bands at 43 k-points) on 16 vCPUs, summing to 7.7 min.", "HSE06 single point (20 atoms, 4 k-points, spin-polarised, cell with vacuum): 62 s on 32 vCPUs (Intel Xeon).", "HSE06 single point with band energies (20 atoms, 18 k-points, bands at 1 k-point, spin-polarised): 3.2 min on 16 vCPUs (Intel Xeon).", "r²SCAN+U+rVV10+SOC single point with band energies (20 atoms, 6 k-points, bands at 12 k-points, cell with vacuum): 2.5 min on 16 vCPUs (Intel Xeon).", "Together these used 7.0 vCPU-hours."]}}